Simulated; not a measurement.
{"title": "On NiCl₂(10-14), one Ni atom takes 2 HCOO in exchange for the surface's halide", "sort": "ligand exchange", "process": "A model of a step in thermal atomic layer etching. Materials and reagents are varied systematically, so this pair needn't be a known or workable etch.", "surface": "NiCl₂(10-14). The reacting atom is one of the top Ni atoms, chosen for its low coordination. It starts with 5 Cl as neighbours, of which no Cl is terminal.", "notation": "Each energy is that of its equation's right side less the left, so it's negative where energy is released. What isn't in square brackets is a gas.", "series": [{"series": "On chlorides, heavier halides and chlorinated surfaces, a metal atom takes 2 HCOO in exchange for the surface's halide", "what_changes": "the surface", "here": "NiCl₂(10-14)"}, {"series": "On the (10-14) face of a dichloride of the CdCl₂ type, a metal atom takes 2 HCOO in exchange for the surface's halide", "what_changes": "the compound", "here": "NiCl₂"}, {"series": "On NiCl₂(10-14), one Ni atom takes 2 of an anionic ligand in exchange for the surface's halide", "what_changes": "the ligand", "here": "HCOO"}, {"series": "On NiCl₂(10-14), one Ni atom takes one HCOO after another", "what_changes": "their number", "here": 2}, {"series": "On chlorides, heavier halides and chlorinated surfaces, a metal atom takes as many HCOO as its valence", "what_changes": "the surface", "here": "NiCl₂(10-14)"}], "method": {"slab": "The slab was cut from the crystal, at r²SCAN+rVV10's lattice, as a stoichiometric and nonpolar one whose ending the learned potential PET-MAD chose. Both its sides were relaxed in r²SCAN+rVV10 before its lowest atoms were held. Its ions start in high spin, all parallel. The searches for lower electronic states keep that order, and no Hubbard U is used. For this record DFT relaxed all but the 18 held atoms of the slab's 72 (Ni₂₄Cl₄₈), in a periodic cell of 12.48 by 12.48 Å at 112° (1.44 nm²) that is 27.5 Å high.", "dft": "Plane-wave PAW DFT in our DFT code, with a cutoff of 570 eV (around which the plane waves fade out), the Γ point alone, Gaussian smearing of 0.02 eV and a dipole correction. Each gas is one molecule in a box, at the same cutoff. Structures were converged on r²SCAN+rVV10's own forces, to 0.03 eV/Å unless a doubt says otherwise, by our optimiser, in which a learned potential only chooses the next point. Each energy is then a single point with a search for lower electronic states, magnetic ones included. The values in HSE06-D3(BJ), rev-vdW-DF2, RPBE and ωB97M-V are such single points on r²SCAN+rVV10's structures, and not those methods' own minima or saddles. RPBE has no dispersion term, so can put a state that dispersion binds, as it does a large adsorbed molecule, far too high.", "search": "Each changed surface was searched with the potential PET-MAD-S 1.6, learned from r²SCAN without spin, with D3(BJ) added, in 144 to 480 relaxations from random starts, short hot dynamics, ligands placed anew and hops of anions. That potential was shown Mg in place of Ni, and Zn for the reacting atom. The lowest forms were then annealed and ranked again by a second learned potential, for further starts. Only forms in which every ligand is whole and bonded to the reacting atom, and no other metal atom has moved by over 1.6 Å, were counted. Those counts include a deeper search, from new starts and with more moves of anions, for the surface with 2 HCOO on its Ni atom and 2 Cl fewer and the surface without its Ni atom and 2 Cl. The vacancy was also searched without the limit on moves, which gained 0.1 eV at most. Molecules' shapes and spins were searched with the learned potential OrbMol-v2. DFT relaxed the lowest one or few of each, and its own lowest is given. A lower form may exist.", "crystal": "The bulk crystal is NiCl₂ in the space group R-3m, relaxed in r²SCAN+rVV10, with a 7×7×7 mesh of k-points. It starts as a ferromagnet, and its largest moment in μB ends at 1.7 in HSE06-D3(BJ), 1.5 in RPBE, 1.4 in rev-vdW-DF2, 1.6 in r²SCAN+rVV10 and 1.7 in ωB97M-V."}, "known_errors": ["This sort missed our check against the temperatures at which chlorosilanes and TiCl₄ begin to etch fluoride powders, which tests only an order. Over 17 cases, the energy of an atom's whole removal from one flat face in r²SCAN+rVV10 put 28 of 38 like pairs (74%) in the measured order, where the mark was 75% and chance gives 50%. Those cases rest on seven slabs, and no other ligand or sort of surface was tested.", "A search with twice the effort and another seed led DFT to a form of one of the changed surfaces over 0.1 eV lower in 11 of 46 repeated cases (by up to 1.33 eV). Those repeats were made without any deeper search. On halides, slabs with 1.5 to 2.1 times the atoms changed 12 cases' energies by 0.076 eV on average (2.1% of their mean size), and by at most 0.22. VASP, on the same structures and where it found the same total moments, changed 26 cases' energies by 0.035 eV on average (1.3% of their mean size), and by at most 0.18. A finer k-mesh changed 24 cases' energies by 0.007 eV on average (0.2% of their mean size), and by at most 0.08.", "With two or more ligands on the atom, one search alone can miss a far lower form. ", "Molecules and crystals passed our check of the changes between like cases, against measured or tabulated enthalpies, which include the vibrations that these energies lack. r²SCAN+rVV10's mean errors, with their shares of the enthalpies' mean size, were 0.17 eV (5%) for 19 sublimations of halides, 0.10 eV (9%) for 13 gaseous dimers and adducts, 0.31 eV (33%) for 9 gas reactions that each exchange two to four F for Cl (half of it from InF₃ alone) and 0.33 eV (35%) for 4 reactions that form gaseous acetylacetonates. In the first two groups its values mostly lie above the enthalpies. On r²SCAN+rVV10's structures the four shares were 4, 8, 50 and 52% in HSE06-D3(BJ); 11, 10, 39 and 46% in rev-vdW-DF2; 43, 42, 41 and 53% in RPBE; 4, 5, 35 and 24% in ωB97M-V.", "Energies are electronic ones, extrapolated to no smearing, with no zero-point, thermal or entropy terms and no spin–orbit coupling. They hold for this slab and coverage, and the slab's size wasn't varied for this case.", "These are differences between minima. No barrier was calculated, nor any decomposition of the ligands, and each gas is the one written molecule, though some would condense or form larger ones."], "values": [{"quantity": "energy to take up the last ligand from its acid", "definition": "[the surface with 1 HCOO on its Ni atom and 1 Cl fewer] + HCOOH → [the surface with 2 HCOO on its Ni atom and 2 Cl fewer] + HCl", "eV": {"r²SCAN+rVV10": 0.3, "HSE06-D3(BJ)": 0.46, "rev-vdW-DF2": 0.48, "RPBE": 0.83, "ωB97M-V": 0.3}, "agreement": "The 4 methods with dispersion agree on the sign, and span 0.18 eV, or 60% of r²SCAN+rVV10's value. RPBE, without dispersion, has the same sign as r²SCAN+rVV10."}, {"quantity": "energy for the atom to leave with its ligands", "definition": "[the surface with 2 HCOO on its Ni atom and 2 Cl fewer] → [the surface without its Ni atom and 2 Cl] + Ni(HCOO)₂", "eV": {"r²SCAN+rVV10": 3.09, "HSE06-D3(BJ)": 2.78, "rev-vdW-DF2": 2.45, "RPBE": 0.74, "ωB97M-V": 3.12}, "agreement": "The 4 methods with dispersion agree on the sign, and span 0.67 eV, or 22% of r²SCAN+rVV10's value. RPBE, without dispersion, has the same sign as r²SCAN+rVV10."}, {"quantity": "energy for the atom to leave as its plain halide", "definition": "[the starting surface] → [the surface without its Ni atom and 2 Cl] + NiCl₂", "eV": {"r²SCAN+rVV10": 3.42, "HSE06-D3(BJ)": 3.31, "rev-vdW-DF2": 2.75, "RPBE": 1.39, "ωB97M-V": 3.47}, "agreement": "The 4 methods with dispersion agree on the sign, and span 0.72 eV, or 21% of r²SCAN+rVV10's value. RPBE, without dispersion, has the same sign as r²SCAN+rVV10."}, {"quantity": "energy of the whole removal from this site", "definition": "[the starting surface] + 2 HCOOH → [the surface without its Ni atom and 2 Cl] + Ni(HCOO)₂ + 2 HCl", "eV": {"r²SCAN+rVV10": 3.76, "HSE06-D3(BJ)": 3.75, "rev-vdW-DF2": 3.42, "RPBE": 2.2, "ωB97M-V": 3.78}, "agreement": "The 4 methods with dispersion agree on the sign, and span 0.36 eV, or 10% of r²SCAN+rVV10's value. RPBE, without dispersion, has the same sign as r²SCAN+rVV10."}, {"quantity": "energy of the whole removal from the bulk crystal", "definition": "[one Ni atom's share of the bulk crystal] + 2 HCOOH → Ni(HCOO)₂ + 2 HCl", "eV": {"r²SCAN+rVV10": 2.95, "HSE06-D3(BJ)": 3.01, "rev-vdW-DF2": 2.71, "RPBE": 1.7, "ωB97M-V": 2.94}, "agreement": "The 4 methods with dispersion agree on the sign, and span 0.30 eV, or 10% of r²SCAN+rVV10's value. RPBE, without dispersion, has the same sign as r²SCAN+rVV10."}], "notes": ["With 2 HCOO, a form with a ligand on a neighbouring atom may lie lower.", "For Ni(HCOO)₂, a form whose total moment is 2 μB smaller lies only 0.02 eV higher in r²SCAN+rVV10. The other methods didn't calculate it."], "states": {"about": "All of these are r²SCAN+rVV10's, unless a key names another method. An atom's number is its place in the cell, and a bonded neighbour is any atom within about 1.3 times the sum of the covalent radii. Atoms' moments are Hirshfeld's. A slab's gap and edges are those of the whole thin slab at its k-points, surface states and underside included, so they aren't the material's own. Where a molecule has no bound empty level, its LUMO is a state of its box. The dipole is the whole cell's, and is positive where its positive end is on top. Numbers differ from state to state. Positions are those of the reacting atom, its ligands and their bonded neighbours, or of the atoms around a vacancy, with the vacuum along +z.", "each": [{"state": "the starting surface", "formula": "Ni₂₄Cl₄₈", "bonded_neighbours_Å": {"Ni23": "Cl61 2.30, Cl66 2.30, Cl48 2.32, Cl58 2.41, Cl57 2.41"}, "bonds_that_tie_it_to_the_surface_Å": {"Ni23": [2.3, 2.3, 2.32, 2.41, 2.41]}, "bader_charges_e": {"Ni23": 1.11}, "moments_muB": {"cell": 48.0, "Ni23": 1.62, "sizes on the other Ni": "1.59 to 1.62"}, "gap_eV": {"r²SCAN+rVV10": 1.77, "HSE06-D3(BJ)": 3.66}, "band_edges_from_the_vacuum_eV": {"r²SCAN+rVV10": {"highest_filled": -6.74, "lowest_empty": -4.97}, "HSE06-D3(BJ)": {"highest_filled": -7.54, "lowest_empty": -3.88}}, "dipole_e_Å": 0.0, "positions_Å": "Ni23 9.66 1.98 13.49; Cl48 9.74 2.10 11.17; Cl57 9.17 4.34 13.56; Cl58 12.03 2.41 13.56; Cl61 10.26 -0.20 13.86; Cl66 7.41 1.73 13.87"}, {"state": "the surface with 1 HCOO on its Ni atom and 1 Cl fewer", "formula": "Ni₂₄CHO₂Cl₄₇", "other_starts_relaxed_by_dft_lie_higher_by_eV": [0.0, 0.0, 0.05, 0.05], "bonded_neighbours_Å": {"Ni23": "O72 2.06, Cl61 2.29, Cl48 2.30, Cl58 2.38, Cl57 2.38"}, "bonds_that_tie_it_to_the_surface_Å": {"Ni23": [2.29, 2.3, 2.38, 2.38]}, "ligands'_bonds_to_metal_atoms_Å": ["HCOO: O72–Ni22 2.18, O72–Ni23 2.06, O74–Ni22 2.07"], "rise_from_its_starting_place_Å": -0.02, "bader_charges_e": {"Ni23": 1.16, "O72": -1.22, "O74": -1.19, "sum over the ligands": -0.65}, "moments_muB": {"cell": 48.0, "Ni23": 1.63, "sizes on the other Ni": "1.59 to 1.62"}, "gap_eV": {"r²SCAN+rVV10": 1.62, "HSE06-D3(BJ)": 3.48}, "dipole_e_Å": 0.07}, {"state": "the surface with 2 HCOO on its Ni atom and 2 Cl fewer", "formula": "Ni₂₄C₂H₂O₄Cl₄₆", "other_starts_relaxed_by_dft_lie_higher_by_eV": [0.0, 0.03, 0.12, 0.47], "bonded_neighbours_Å": {"Ni23": "O71 1.98, O77 2.07, Cl60 2.28, Cl48 2.34, Cl57 2.38"}, "bonds_that_tie_it_to_the_surface_Å": {"Ni23": [2.28, 2.34, 2.38]}, "ligands'_bonds_to_metal_atoms_Å": ["HCOO: O71–Ni23 1.98, O73–Ni16 2.06, O73–Ni22 2.12", "HCOO: O75–Ni22 2.03, O77–Ni23 2.07"], "rise_from_its_starting_place_Å": 0.29, "bader_charges_e": {"Ni23": 1.22, "O71": -1.22, "O73": -1.27, "O75": -1.2, "O77": -1.23, "sum over the ligands": -1.34}, "moments_muB": {"cell": 48.0, "Ni23": 1.66, "sizes on the other Ni": "1.59 to 1.64"}, "gap_eV": {"r²SCAN+rVV10": 1.71, "HSE06-D3(BJ)": 3.6}, "band_edges_from_the_vacuum_eV": {"r²SCAN+rVV10": {"highest_filled": -6.53, "lowest_empty": -4.82}, "HSE06-D3(BJ)": {"highest_filled": -7.34, "lowest_empty": -3.74}}, "dipole_e_Å": 0.18, "positions_Å": "Ni16 9.20 4.49 11.23; Ni22 6.83 4.06 13.52; Ni23 9.97 2.00 13.77; Cl48 9.75 2.19 11.45; Cl57 12.33 2.30 13.58; Cl60 10.35 -0.24 13.95; O71 10.11 3.74 14.70; C72 9.47 4.73 14.32; O73 8.80 4.78 13.23; H74 9.45 5.62 14.96; O75 7.05 3.60 15.48; C76 7.65 2.53 15.28; O77 7.93 2.15 14.09; H78 7.96 1.91 16.13"}, {"state": "HCOOH", "formula": "CH₂O₂", "bonded_neighbours_Å": {"H1": "O2 0.97"}, "bader_charges_e": {"H1": 0.59, "O4": -1.21}}, {"state": "HCl", "formula": "HCl", "bonded_neighbours_Å": {"H1": "Cl2 1.28"}, "bader_charges_e": {"H1": 0.29, "Cl2": -0.29}}, {"state": "the surface without its Ni atom and 2 Cl", "formula": "Ni₂₃Cl₄₆", "other_starts_relaxed_by_dft_lie_higher_by_eV": [0.0, 1.11], "bonded_neighbours_Å": {"Cl47": "Ni19 2.32, Ni16 2.32", "Cl57": "Ni23 2.20, Ni19 2.41", "Cl56": "Ni22 2.20, Ni16 2.41", "Ni23": "Cl57 2.20, Cl59 2.24, Cl60 2.29, Cl58 2.30", "Ni22": "Cl56 2.20, Cl63 2.24, Cl54 2.29, Cl45 2.29", "Cl59": "Ni23 2.24, Ni17 2.34", "Ni21": "Cl52 2.36, Cl53 2.37, Cl55 2.38, Cl58 2.40, Cl33 2.40, Cl60 2.44", "Ni17": "Cl61 2.29, Cl33 2.32, Cl59 2.34, Cl48 2.39, Cl60 2.41"}, "moments_muB": {"cell": 46.0, "sizes on the other Ni": "1.59 to 1.64"}, "gap_eV": {"r²SCAN+rVV10": 1.41, "HSE06-D3(BJ)": 3.27}, "dipole_e_Å": 0.2, "positions_Å": "Ni17 15.47 -1.84 13.50; Ni21 15.00 0.59 11.11; Ni22 6.77 4.25 13.47; Ni23 12.85 0.17 13.47; Cl47 9.73 2.09 11.12; Cl56 8.97 4.28 13.61; Cl57 12.05 2.21 13.61; Cl59 13.18 -2.00 13.97"}, {"state": "Ni(HCOO)₂", "formula": "NiC₂H₂O₄", "other_starts_relaxed_by_dft_lie_higher_by_eV": [0.02, 0.13], "bonded_neighbours_Å": {"Ni1": "O4 1.97, O6 1.97, O8 2.01, O2 2.01, C7 2.30, C3 2.30"}, "bader_charges_e": {"Ni1": 1.25, "O2": -1.19, "O4": -1.2, "O6": -1.2, "O8": -1.19}, "moments_muB": {"molecule": 2.0, "Ni1": 1.67}, "homo_lumo_gap_eV": {"r²SCAN+rVV10": 2.6, "HSE06-D3(BJ)": 4.83}, "positions_Å": "Ni1 7.99 9.45 7.27; O2 7.41 10.30 9.00; C3 8.42 11.04 8.87; O4 9.16 10.92 7.85; H5 8.65 11.79 9.63; O6 6.83 8.15 6.36; C7 7.56 7.23 6.84; O8 8.56 7.54 7.54; H9 7.32 6.18 6.65"}, {"state": "NiCl₂", "formula": "NiCl₂", "bonded_neighbours_Å": {"Ni1": "Cl3 2.04, Cl2 2.04"}, "bader_charges_e": {"Ni1": 0.99, "Cl3": -0.49}, "moments_muB": {"molecule": 2.0, "Ni1": 1.55, "Cl2": 0.22, "Cl3": 0.22}}]}, "run_times": ["r²SCAN+rVV10 relaxation in our DFT code, with the learned potential PET-MAD choosing the steps, 17 runs (69 to 78 atoms): 149 to 783 s each on 16 vCPUs (AMD EPYC, Intel Xeon).", "r²SCAN+rVV10 single point in our DFT code, with a search for lower electronic states, 17 runs (69 to 78 atoms): 85 to 237 s each on 16 vCPUs (AMD EPYC, Intel Xeon).", "search for low forms with the learned potential PET-MAD and D3(BJ), 5 runs (69 to 78 atoms): 420 to 1,390 s each on 16 vCPUs (AMD EPYC, Intel Xeon).", "search for low forms with the learned potential PET-MAD and D3(BJ), 3 runs (69 to 72 atoms): 618 to 865 s each on 32 vCPUs (AMD EPYC, Intel Xeon).", "rev-vdW-DF2 single point in our DFT code, with a search for lower electronic states, 5 runs (69 to 78 atoms): 80 to 119 s each on 16 vCPUs (AMD EPYC).", "RPBE single point in our DFT code, with a search for lower electronic states, 5 runs (69 to 78 atoms): 42 to 91 s each on 16 vCPUs (AMD EPYC).", "HSE06-D3(BJ) single point in our DFT code, with a search for lower electronic states, 5 runs (69 to 78 atoms): 19 to 25 s each on one H200.", "ωB97M-V single point in our DFT code, with a search for lower electronic states, 5 runs (69 to 78 atoms): 47 to 63 s each on one H200.", "anneals by molecular dynamics, and relaxations with a learned potential, and not DFT, 4 runs (69 to 78 atoms): 103 to 121 s each on one shared H100.", "search for a molecule's low forms with the learned potential OrbMol-v2, 4 runs (2 to 9 atoms): 9 to 58 s each on 8 vCPUs (AMD EPYC).", "r²SCAN+rVV10 relaxation of a molecule in our DFT code, with the learned potential OrbMol-v2 choosing the steps, 6 runs (2 to 9 atoms): 13 to 173 s each on 16 vCPUs (AMD EPYC).", "r²SCAN+rVV10 single point of a molecule in our DFT code, with a search for lower electronic states, 4 runs (2 to 9 atoms): 37 to 228 s each on 8 vCPUs (AMD EPYC).", "rev-vdW-DF2 single point of a molecule in our DFT code, with a search for lower electronic states, 3 runs (2 to 5 atoms): 21 to 54 s each on 8 vCPUs (AMD EPYC).", "RPBE single point of a molecule in our DFT code, with a search for lower electronic states, 3 runs (2 to 5 atoms): 9 to 25 s each on 8 vCPUs (AMD EPYC).", "HSE06-D3(BJ) single point of a molecule in our DFT code, with a search for lower electronic states, 2 runs (2 to 5 atoms): 17 to 28 s each on 8 vCPUs (AMD EPYC).", "ωB97M-V single point of a molecule in our DFT code, with a search for lower electronic states, 2 runs (2 to 5 atoms): 60 to 72 s each on 8 vCPUs (AMD EPYC).", "r²SCAN+rVV10 single point of a molecule in our DFT code, with a search for lower electronic states, 2 runs (9 atoms): 51 to 85 s each on 16 vCPUs (AMD EPYC).", "rev-vdW-DF2 single point of a molecule in our DFT code, with a search for lower electronic states (9 atoms): 27 s on 16 vCPUs (AMD EPYC).", "RPBE single point of a molecule in our DFT code, with a search for lower electronic states (9 atoms): 17 s on 16 vCPUs (AMD EPYC).", "HSE06-D3(BJ) single point of a molecule in our DFT code, with a search for lower electronic states, 2 runs (3 to 9 atoms): 12 to 13 s each on one H200.", "ωB97M-V single point of a molecule in our DFT code, with a search for lower electronic states, 2 runs (3 to 9 atoms): 22 to 23 s each on one H200.", "r²SCAN+rVV10 single point of the bulk crystal in our DFT code, with a search for lower electronic states (3 atoms): 4 s on 16 vCPUs (AMD EPYC).", "rev-vdW-DF2 single point of the bulk crystal in our DFT code, with a search for lower electronic states (3 atoms): 5 s on 16 vCPUs (AMD EPYC).", "RPBE single point of the bulk crystal in our DFT code, with a search for lower electronic states (3 atoms): 4 s on 16 vCPUs (AMD EPYC).", "HSE06-D3(BJ) single point of the bulk crystal in our DFT code, with a search for lower electronic states (3 atoms): 46 s on 16 vCPUs (AMD EPYC).", "ωB97M-V single point of the bulk crystal in our DFT code, with a search for lower electronic states (3 atoms): 14 s on one H200."]}